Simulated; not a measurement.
{"series": "CCHCHCHC* + O* → CCHCHCC* + OH*, on the clean faces of conductors", "what_changes": "the face", "about": "These values are gathered from the members' own records, and the series may have further members that aren't given here. A pair of members is compared in the methods that have both. The methods disagree on it if two put it in opposite orders, each by more than any stated margin, and it's otherwise too close to tell if one is within that margin. Signs are counted likewise. A percentage is null where the mean size is within the margin. Agreement between methods doesn't show that they're right.", "quantities": [{"quantity": "the reaction's energy, in eV", "methods_and_checks": ["Plane-wave PAW DFT. rev-vdW-DF2 made the structures and vibrations, from starts that learned potentials proposed, and r²SCAN+rVV10, optB88-vdW and RPBE are single points on those structures. optB88-vdW is close kin to rev-vdW-DF2, so their agreement shows little, and RPBE has no dispersion, so it binds large fragments too weakly. A star marks what is adsorbed. Each fragment is alone in its cell on a clean face, where a film that grows is crowded and rough. Energies are electronic, with no zero-point energy unless they say so. Against 9 binding energies of H, O and small molecules on Ru, Rh and Ir, derived from measurements, the mean absolute error was 0.33 eV (29% of the mean size) in rev-vdW-DF2, 0.49 (43%) in r²SCAN+rVV10, 0.33 (29%) in optB88-vdW and 0.29 (25%) in RPBE. In rev-vdW-DF2, all of them were too strong. RPBE's error is mostly that of NH₃ and two alkanes, which it binds too weakly or not at all. In rev-vdW-DF2, 7 differences between them of over 0.2 eV (0.61 on average) were 25% off, and 100% had the right sign. So rev-vdW-DF2 missed our pass mark (0.2 eV and 25%, with differences under 50% off and 85% right in sign). Trends between faces are barely tested. No measured case had a halogen, a precursor or a large ligand, or was on Mo or a compound."], "members": [{"member": "Ir(211)", "rev-vdW-DF2": 0.27, "r²SCAN+rVV10": 0.12, "optB88-vdW": 0.36, "RPBE": 0.16}, {"member": "Mo(110)", "rev-vdW-DF2": 0.72, "r²SCAN+rVV10": 0.68, "optB88-vdW": 0.79, "RPBE": 0.81}, {"member": "Rh(211)", "rev-vdW-DF2": 0.29, "r²SCAN+rVV10": 0.17, "optB88-vdW": 0.38, "RPBE": 0.37}, {"member": "Ru(10-15)", "rev-vdW-DF2": 0.55, "r²SCAN+rVV10": 0.55, "optB88-vdW": 0.58, "RPBE": 0.53}], "agreement": {"margin": 0.05, "all methods but RPBE": {"on_each_member's_sign": {"agree": 4, "disagree": 0}, "on_each_pair's_order": {"agree": 5, "disagree": 0, "too_close_to_tell": 1}}, "all methods": {"on_each_member's_sign": {"agree": 4, "disagree": 0}, "on_each_pair's_order": {"agree": 5, "disagree": 0, "too_close_to_tell": 1}}, "r²SCAN+rVV10 against rev-vdW-DF2": {"on_each_member's_sign": {"agree": 4, "disagree": 0}, "on_each_pair's_order": {"agree": 5, "disagree": 0, "too_close_to_tell": 1}, "mean_difference": -0.0775, "mean_absolute_difference_as_percent_of_the_mean_size": 16.9, "mean_absolute_difference_in_changes_between_members_as_percent_of_their_mean_size": 32.9}, "optB88-vdW against rev-vdW-DF2": {"on_each_member's_sign": {"agree": 4, "disagree": 0}, "on_each_pair's_order": {"agree": 5, "disagree": 0, "too_close_to_tell": 1}, "mean_difference": 0.07, "mean_absolute_difference_as_percent_of_the_mean_size": 15.3, "mean_absolute_difference_in_changes_between_members_as_percent_of_their_mean_size": 12.4}, "RPBE against rev-vdW-DF2": {"on_each_member's_sign": {"agree": 4, "disagree": 0}, "on_each_pair's_order": {"agree": 5, "disagree": 0, "too_close_to_tell": 1}, "mean_difference": 0.01, "mean_absolute_difference_as_percent_of_the_mean_size": 16.4, "mean_absolute_difference_in_changes_between_members_as_percent_of_their_mean_size": 43.5}}}, {"quantity": "the barrier, as the rise from the reactants to the highest of them, the top and the products, in eV", "methods_and_checks": ["Plane-wave PAW DFT. rev-vdW-DF2 made the structures and vibrations, from starts that learned potentials proposed, and r²SCAN+rVV10, optB88-vdW and RPBE are single points on those structures. optB88-vdW is close kin to rev-vdW-DF2, so their agreement shows little, and RPBE has no dispersion, so it binds large fragments too weakly. A star marks what is adsorbed. Each fragment is alone in its cell on a clean face, where a film that grows is crowded and rough. Energies are electronic, with no zero-point energy unless they say so. Against 15 barriers of small molecules on Ru, Rh, Ir and NiAl, derived from measurements (three are those of functionals that match molecular beams, one of them RPBE), the mean absolute error was 0.41 eV (46% of the mean size) in rev-vdW-DF2, 0.50 (55%) in r²SCAN+rVV10, 0.35 (39%) in optB88-vdW and 0.16 (18%) in RPBE. On average rev-vdW-DF2 put the 7 from the gas 0.56 eV (77%) too low, the 5 splittings on the surface 0.29 eV (31%) too low and the 3 recombinations 0.28 eV (22%) too high. In rev-vdW-DF2, 29 differences between them of over 0.2 eV (0.87 on average) were 58% off, and 86% had the right sign. So rev-vdW-DF2 missed our pass mark (0.2 eV and 25%, with differences under 50% off and 85% right in sign). RPBE met it. Trends between faces are barely tested. No measured case had a halogen, a precursor or a large ligand, or was on Mo or a silicide."], "members": [{"member": "Ir(211)", "rev-vdW-DF2": 1.89, "r²SCAN+rVV10": 1.94, "optB88-vdW": 1.77, "RPBE": 1.64}, {"member": "Mo(110)", "rev-vdW-DF2": 1.69, "r²SCAN+rVV10": 1.77, "optB88-vdW": 1.82, "RPBE": 1.85}, {"member": "Rh(211)", "rev-vdW-DF2": 1.58, "r²SCAN+rVV10": 1.56, "optB88-vdW": 1.65, "RPBE": 1.82}, {"member": "Ru(10-15)", "rev-vdW-DF2": 1.84, "r²SCAN+rVV10": 1.94, "optB88-vdW": 1.87, "RPBE": 1.85}], "agreement": {"margin": 0.05, "all methods but RPBE": {"on_each_member's_sign": {"agree": 4, "disagree": 0}, "on_each_pair's_order": {"agree": 3, "disagree": 0, "too_close_to_tell": 3}}, "all methods": {"on_each_member's_sign": {"agree": 4, "disagree": 0}, "on_each_pair's_order": {"agree": 0, "disagree": 2, "too_close_to_tell": 4}}, "r²SCAN+rVV10 against rev-vdW-DF2": {"on_each_member's_sign": {"agree": 4, "disagree": 0}, "on_each_pair's_order": {"agree": 5, "disagree": 0, "too_close_to_tell": 1}, "mean_difference": 0.0525, "mean_absolute_difference_as_percent_of_the_mean_size": 3.6, "mean_absolute_difference_in_changes_between_members_as_percent_of_their_mean_size": 36.1}, "optB88-vdW against rev-vdW-DF2": {"on_each_member's_sign": {"agree": 4, "disagree": 0}, "on_each_pair's_order": {"agree": 3, "disagree": 0, "too_close_to_tell": 3}, "mean_difference": 0.0275, "mean_absolute_difference_as_percent_of_the_mean_size": 5.0, "mean_absolute_difference_in_changes_between_members_as_percent_of_their_mean_size": 73.1}, "RPBE against rev-vdW-DF2": {"on_each_member's_sign": {"agree": 4, "disagree": 0}, "on_each_pair's_order": {"agree": 0, "disagree": 2, "too_close_to_tell": 4}, "mean_difference": 0.04, "mean_absolute_difference_as_percent_of_the_mean_size": 9.4, "mean_absolute_difference_in_changes_between_members_as_percent_of_their_mean_size": 150.0}}}]}